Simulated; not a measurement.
{"formula": "WAl5", "space_group": "P6_322", "property": "electron–phonon coupling and superconductivity", "method": {"name": "Harmonic phonons and their coupling to the electrons by linear response in PBEsol, with spin–orbit coupling, and then the isotropic Eliashberg equations, with an assumed μ* of 0.13, the conventional value (arXiv:cond-mat/9604124), which we take at the phonons' root mean square energy", "program": "dft", "known_error": "In our tests on 11 heavy superconductors it gave 0.4 to 3.4 times the measured transition temperatures, and typically 0.8 times."}, "notes": ["The mesh of phonons stands for a supercell 15 Å wide. The electrons' smearing of 0.4 eV, with which the phonons were calculated, can hide a weak charge-density wave. For the sums over the Fermi surface, the phonons and their coupling were interpolated onto a much denser mesh.", "With an eighth of the points on the mesh for the Fermi surface, λ comes out within 1%. The full mesh's density of states is within 3% of the converged one. The phonons' own mesh wasn't refined. At q = (0.5, 0, 0) and q = (0.5, 0, 0.5) in the reciprocal axes of the cell that is given, where a distortion would double the primitive cell, the phonons are merely interpolated, so an instability there could be missed.", "A transition temperature of zero means that none was found down to 0.1 K.", "It's in PBEsol since we don't run r²SCAN's linear response with spin–orbit coupling."], "values": {"electron_phonon_coupling_lambda": 0.16, "lambda_by_the_element_that_moves": {"W": 0.06, "Al": 0.11}, "three_lowest_branches_share_of_lambda_percent": 17, "most_strongly_coupled_share_of_the_zone_that_gives_half_of_lambda_percent": 45, "superconducting_temperature_K": 0.0, "superconducting_temperature_at_other_mu_star_K": {"0.10": 0, "0.16": 0}, "superconducting_temperature_anisotropic_K": 0.0, "sommerfeld_coefficient_with_phonon_enhancement_mJ_per_K2_per_mol_of_formula_units": 2.7, "states_of_both_spins_at_fermi_level_per_eV_per_atom": 0.16, "plasma_energy_eV": 3.9, "root_mean_square_fermi_speed_1e6_m_per_s": 0.73, "coupling_weighted_logarithmic_mean_phonon_energy_meV": 25, "coupling_weighted_root_mean_square_phonon_energy_meV": 30, "lambda_times_mean_square_phonon_energy_meV2": 150, "phonon_energy_below_which_half_of_lambda_lies_meV": 26, "highest_phonon_energy_meV": 51}, "structure": {"cell": {"a": 4.867, "c": 8.837}, "sites": [["W", "2c", "1/3", "2/3", 0.25], ["Al", "2b", 0, 0, 0.25], ["Al", "2d", "1/3", "2/3", 0.75], ["Al", "6g", 0.6625, 0, 0]], "relaxed_in": "r²SCAN", "starting_structure": "a calculated one from the Materials Project"}, "ground_state": {"method": "r²SCAN", "program": "dft", "energy_above_hull_meV_per_atom": 0, "magnetic_order": "none"}, "run_times": {"this_property": ["PBEsol single point, 2 runs (12 atoms): 5 s (75 k-points) and 11 s (600 k-points) on 4 vCPUs (AMD EPYC).", "PBEsol relaxation (12 atoms, 320 k-points, 4 steps): 11 s on 4 vCPUs (AMD EPYC).", "PBEsol+SOC DFPT electron–phonon coupling with its ground state, Boltzmann resistivity and Eliashberg equations (12 atoms, 144 k-points, 18-point q-mesh, 3,888-point fine k- and q-mesh): 11 min on 60 vCPUs (AMD EPYC).", "Together these used 11 vCPU-hours."]}}